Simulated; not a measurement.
{"formula": "Rb2Zn3(SeO3)4", "space_group": "P2_1/c", "property": "relaxed structure and ground state", "method": {"name": "AM05", "program": "VASP 6.6.1", "in_general": "The crystal is relaxed with density functional theory in VASP, a plane-wave PAW code, using AM05, a GGA functional, with spin. DFT starts from a learned potential's guess (PET-MAD or PET-OMat) where that lies near the starting structure, and from the starting structure too where the guess goes far. A few collinear magnetic orders are tried wherever a moment survives, and the relaxation keeps the starting symmetry unless such an order lowers it. All this is at 0 K, for perfectly ordered crystals, without zero-point energy, spin–orbit coupling, a Hubbard U or long-range dispersion forces. VASP gives the energies, forces and stresses, and our own optimiser moves the atoms and the cell, with the stress corrected for the finite cutoff."}, "values": {"volume_Å3_per_atom": 18.65, "density_g_per_cm3": 3.71, "band_gap_eV": 4.18, "least_direct_gap_eV": 4.2, "magnetic_order": "none"}, "structure": {"cell": {"a": 14.17, "b": 7.333, "c": 15.14, "beta": 95.38}, "sites": [["Rb", "4e", 0.0059, 0.1125, 0.336], ["Rb", "4e", 0.4943, 0.6638, 0.1701], ["Zn", "4e", 0.1022, 0.1594, 0.0747], ["Zn", "4e", 0.2576, 0.1072, 0.7741], ["Zn", "4e", 0.3881, 0.1181, 0.0811], ["Se", "4e", 0.1191, 0.5939, 0.4049], ["Se", "4e", 0.2468, 0.5429, 0.7237], ["Se", "4e", 0.255, 0.0192, 0.5628], ["Se", "4e", 0.3814, 0.657, 0.4076], ["O", "4e", 0.0177, 0.7149, 0.3738], ["O", "4e", 0.075, 0.1003, 0.9482], ["O", "4e", 0.1423, 0.0862, 0.5795], ["O", "4e", 0.1439, 0.5252, 0.3014], ["O", "4e", 0.1755, 0.5443, 0.6257], ["O", "4e", 0.2087, 0.1457, 0.2769], ["O", "4e", 0.3036, 0.209, 0.5203], ["O", "4e", 0.3091, 0.4944, 0.1692], ["O", "4e", 0.3571, 0.0211, 0.1966], ["O", "4e", 0.3695, 0.0544, 0.859], ["O", "4e", 0.4046, 0.6104, 0.518], ["O", "4e", 0.489, 0.7326, 0.3785]], "relaxed_in": "AM05", "starting_structure": "a measured one from the Crystallography Open Database", "before_relaxation": {"space_group": "P2_1/c", "cell": {"a": 14.063, "b": 7.103, "c": 14.608, "beta": 94.31}, "sites": [["Rb", "4e", 0.0001, 0.1315, 0.339], ["Rb", "4e", 0.4964, 0.6597, 0.1673], ["Zn", "4e", 0.1052, 0.1591, 0.0758], ["Zn", "4e", 0.2582, 0.101, 0.7702], ["Zn", "4e", 0.3867, 0.1257, 0.0782], ["Se", "4e", 0.1187, 0.6181, 0.4045], ["Se", "4e", 0.2446, 0.5437, 0.7274], ["Se", "4e", 0.2556, 0.0068, 0.552], ["Se", "4e", 0.383, 0.6713, 0.4061], ["O", "4e", 0.016, 0.7262, 0.3717], ["O", "4e", 0.0794, 0.0836, 0.9475], ["O", "4e", 0.145, 0.0764, 0.5702], ["O", "4e", 0.1504, 0.5539, 0.3008], ["O", "4e", 0.1774, 0.5582, 0.6274], ["O", "4e", 0.2006, 0.15, 0.2735], ["O", "4e", 0.3058, 0.1983, 0.5095], ["O", "4e", 0.308, 0.5044, 0.1594], ["O", "4e", 0.3518, 0.0324, 0.1998], ["O", "4e", 0.3717, 0.0399, 0.8534], ["O", "4e", 0.4045, 0.6162, 0.5178], ["O", "4e", 0.4908, 0.7456, 0.3788]]}}, "measured": ["The calculation began from the structure of COD 1560652 (Lü et al., Journal of Solid State Chemistry, 2016, doi:10.1016/j.jssc.2016.09.031)."], "notes_on_the_results": {"notes": ["Relaxed Rb₂Zn₃(SeO₃)₄: space group P2_1/c, 84 atoms in the primitive cell, 18.65 Å³ per atom, 3.71 g/cm³", "Neighbours: Rb1 has 8 O (6 at 2.82 to 3.25 and 2 at 3.67 to 3.68 Å) [1 more O at 4.00 Å]. Rb2 has 7 O at 2.89 to 3.31 Å [1 more O at 3.85 Å]. Zn1, Zn2 and Zn3 have 4 O at 1.92 to 1.98 Å [ZnO₄ tetrahedron, angles 93 to 125°]. Se1, Se2, Se3 and Se4 have 3 O at 1.71 to 1.72 Å [SeO₃ trigonal pyramid]. O1, O9 and O12 have 1 Se at 1.72 Å, 1 Zn at 1.98 Å (Se–O–Zn 121 to 126°) and 2 Rb at 2.97 to 3.31 Å. O2, O3, O4, O6, O8, O10 and O11 have 1 Se at 1.71 to 1.72 Å, 1 Zn at 1.94 to 1.98 Å (Se–O–Zn 120 to 129°) and 1 Rb at 2.82 to 3.10 Å. O5 has 1 Se at 1.71 Å, 1 Zn at 1.94 Å (Se–O–Zn 126°) and 1 Rb at 3.68 Å. O7 has 1 Se at 1.71 Å and 1 Zn at 1.92 Å (Se–O–Zn 128°). The shortest Rb–Zn distance is 3.85 Å, Rb–Se 3.86 Å and Zn–Zn 3.96 Å.", "DFT ends in this structure both from the starting structure and from a learned potential's guess.", "Elemental O couldn't be calculated in AM05, so there is no formation energy.", "Magnetism: no moments survive from a start with parallel spins.", "Band gap (AM05): 4.18 eV, indirect, from Γ to the zone-boundary point k = (0.5, 0, 0). At their nearest, the two edges' k-points lie 0.22 Å⁻¹ apart. The least direct gap is 4.20 eV, at a point near k = (0.16, 0, −0.02). Here k is in the reciprocal axes of the conventional cell."]}, "run_times": {"this_calculation": ["The learned potential PET-MAD, first guess at the structure, which DFT may not use (84 atoms): 20 s on 4 vCPUs (Intel Xeon).", "VASP, AM05 single point, 3 runs (84 atoms): from 38 min (18 k-points) to 4.0 h (4 k-points, spin-polarised, light settings) on 32 vCPUs, summing to 7.3 h.", "The learned potential PET-OMat, finite-difference Hessian to precondition DFT's relaxation, 2 runs (84 atoms): 26 s each on 4 vCPUs (Intel Xeon).", "VASP, AM05 relaxation, 2 runs (84 atoms, 4 k-points): 2.3 h (11 steps) and 4.6 h (13 steps) on 32 vCPUs (AMD EPYC).", "VASP, AM05 single point with band energies (84 atoms, 12 k-points, bands at 106 k-points): 3.9 h on 32 vCPUs (AMD EPYC).", "Together these used 578 vCPU-hours."]}}